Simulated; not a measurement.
{"formula": "Y8PdGa2", "space_group": "C2/m", "property": "relaxed structure and formation energy", "method": {"name": "r²SCAN", "program": "dft", "known_error": "On alloys and other crystals with few anions or none in our tests, it missed measured formation enthalpies by 0.05 eV per atom and volumes by 1.5% on average. Its competing phases and elements may have used any of our builds. Put on one zero, their energies agreed within 0.13 meV per atom in nine of ten, but about one magnetic run in fifty ended in another state."}, "notes": ["A learned potential took the relaxation's first steps, and DFT finished it. No distortion of lower symmetry was looked for, except any that an order of spins or orbitals brings, so the crystal may be unstable against one.", "The hull is built from a list of measured and predicted phases of these elements, in the same method. Most of those were relaxed by a learned potential and then loosely by DFT, which in a few left the potential's cell as it was.", "In our tests the cohesive energies of 22 transition metals missed by 0.4 eV per atom on average, and a compound carries its elements' errors in proportion.", "The states at the Fermi level are averaged over about 0.1 eV.", "A label such as Y1 counts that element's sites, in the structure's order.", "The formation energy is relative to hcp Y (ferromagnetic in r²SCAN, unlike the real metal; the moments lower that metal by about 40 meV per Y atom), fcc Pd (ferromagnetic in r²SCAN, unlike the real metal; the moments lower that metal by about 10 meV per Pd atom) and α-Ga.", "Our list of phases has no other structure of this formula, so none was compared."], "values": {"formation_energy_eV_per_atom": -0.39, "energy_above_hull_meV_per_atom": 82, "cohesive_energy_eV_per_atom": 4.28, "band_gap_eV": 0.0, "states_at_fermi_level_per_eV_per_atom": 0.75, "unenhanced_sommerfeld_coefficient_mJ_per_K2_per_mol_of_atoms": 1.76, "density_g_per_cm3": 5.31, "volume_Å3_per_atom": 27.22, "magnetic_order": "none", "dimensions_of_bonding": 3, "is_polar": false, "nearest_neighbours_Å": {"Y–Pd": 2.95, "Y–Ga": 2.98}, "neighbours": {"Y1": "1 Pd at 3.15 Å, 2 Ga at 3.40 Å and 10 Y at 3.44 to 3.69 Å", "Y2": "1 Pd at 2.96 Å, 3 Ga (2 at 3.01 and 1 at 3.07 Å) and 7 Y at 3.36 to 3.64 Å", "Y3": "4 Ga (1 at 2.98, 2 at 3.28 and 1 at 3.73 Å) and 8 Y at 3.36 to 3.69 Å", "Y4": "2 Pd at 2.95 Å, 1 Ga at 3.03 Å and 8 Y at 3.25 to 3.68 Å", "Pd": "8 Y (4 at 2.95, 2 at 2.96 and 2 at 3.15 Å) [cube]", "Ga": "10 Y at 2.98 to 3.73 Å"}, "lowest_mixture_of_other_formulas": [{"formula": "Y3Ga2", "space_group": "I4/mcm", "share_of_atoms": 0.455, "formation_energy_eV_per_atom": -0.653, "structure_is_from": "the Materials Project"}, {"formula": "Y3Pd", "space_group": "Pnma", "share_of_atoms": 0.364, "formation_energy_eV_per_atom": -0.481, "structure_is_from": "the Materials Project"}, {"formula": "Y", "share_of_atoms": 0.182}], "energy_above_that_mixture_meV_per_atom": 82}, "structure": {"cell": {"a": 18.77, "b": 4.921, "c": 6.653, "beta": 102.94}, "sites": [["Y", "4i", 0.0901, 0, 0.4597], ["Y", "4i", 0.1567, 0, 0.9865], ["Y", "4i", 0.2896, 0, 0.67], ["Y", "4i", 0.4736, 0, 0.2167], ["Pd", "2a", 0, 0, 0], ["Ga", "4i", 0.3148, 0, 0.243]], "relaxed_in": "r²SCAN", "before_relaxation": {"source": "a calculated one from the Alexandria database", "space_group": "C2/m", "cell": {"a": 18.547, "b": 4.963, "c": 6.658, "beta": 101.67}, "sites": [["Y", "4i", 0.091, 0, 0.4625], ["Y", "4i", 0.1553, 0, 0.983], ["Y", "4i", 0.2908, 0, 0.6762], ["Y", "4i", 0.4753, 0, 0.2241], ["Pd", "2a", 0, 0, 0], ["Ga", "4i", 0.3121, 0, 0.2408]]}}, "notes_on_the_results": {"notes": ["No lower state came from starting with parallel or opposed spins. The first, coarse run had moments, which died in the relaxation."]}, "run_times": {"relaxation_and_ground_state": ["The learned potential PET-MAD, first guess at the structure, which DFT may not use (11 atoms): 14 s on 4 vCPUs (AMD EPYC).", "r²SCAN single point (11 atoms, 36 k-points, spin-polarised): 28 s on 4 vCPUs (AMD EPYC).", "r²SCAN single point, 12 runs: from 6 s (11 atoms, 192 k-points, light settings) to 90 s (22 atoms, 96 k-points, spin-polarised, light settings) on 16 vCPUs (AMD EPYC), summing to 5.6 min.", "r²SCAN relaxation, 2 runs (11 atoms, 144 k-points, spin-polarised): 1.8 min (11 steps) and 2.0 min (9 steps) on 16 vCPUs (AMD EPYC).", "r²SCAN single point with band energies (11 atoms, 196 k-points, bands at 225 k-points): 16 s on 16 vCPUs (AMD EPYC).", "Together these used 2.6 vCPU-hours."]}}